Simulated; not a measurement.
{"formula": "Cr2TiO8", "space_group": "C2/c", "property": "refractive index and optical absorption", "method": {"name": "r²SCAN+rVV10 by independent particles, moved to HSE06's gap, without excitons, local fields, phonons or spin–orbit coupling", "program": "dft", "known_error": "In our tests on 54 crystals with direct gaps over 1.2 eV, it missed the refractive index measured below the gap by 3% on average, while Abbe numbers were about a quarter too high, and absorption near the edge was often only half the measured."}, "notes": ["Local fields would lower the index and the absorption most for light polarised perpendicular to its chains.", "The chromate ion also absorbs light below this gap, by an excitation within the ion, so the gap is no edge of absorption. The onsets and the Abbe number are then too high, and the index too low.", "The onsets share the error of HSE06's gap. We have no test on chromates, and in our tests on 35 oxides of other early transition metals with wide gaps, HSE06 lay 1.0 eV above the measured edge of absorption on average.", "Coordinates of k are in the reciprocal axes of the conventional cell.", "The remaining notes are on the crystal's structure and ground state.", "In a chromate or an alkali metal's vanadate, the gap in r²SCAN+rVV10 can be too wide, as four were by 15 to 23% in our tests."], "structure": {"cell": {"a": 13.243, "b": 6.523, "c": 9.57, "beta": 133.04}, "sites": [["Cr", "8f", 0.0881, 0.2486, 0.0346], ["Ti", "4e", 0, 1.02, 0.25], ["O", "8f", 0.0647, 0.2306, 0.6801], ["O", "8f", 0.0809, 0.2025, 0.2037], ["O", "8f", 0.1614, 0.056, 1.0136], ["O", "8f", 0.1547, 0.4627, 0.067]], "relaxed_in": "r²SCAN+rVV10", "starting_structure": "a calculated one from the Alexandria database"}, "values": {"refractive_index_at_long_wavelengths": 2.18, "electronic_permittivity": 4.75, "refractive_index_at_589_nm": 2.29, "refractive_index_at_589_nm_by_polarisation": {"nearly perpendicular to the bc plane": 2.15, "along b": 2.34, "at 8° from c": 2.36}, "birefringence_at_long_wavelengths": 0.169, "birefringence_at_589_nm": 0.203, "abbe_number": 15, "onset_of_direct_absorption_at_1_per_μm_eV": 3.75, "onset_above_band_gap_eV": 0.05, "onset_of_direct_absorption_at_10_per_μm_eV": 3.82, "direct_absorption_at_589_nm_per_μm": 0, "efficiency_of_an_ideal_solar_cell_0.5_μm_thick_by_direct_absorption_percent": 0.4}, "ground_state": {"method": "r²SCAN+rVV10", "program": "dft", "energy_above_hull_meV_per_atom": 92, "magnetic_order": "none"}, "notes_on_the_results": {"notes": ["Every transition is moved up by 1.12 eV, which makes the least direct gap 3.75 eV, as in HSE06. The band gap in HSE06 is 3.70 eV, and without phonons nothing is absorbed between the two.", "The transition across r²SCAN+rVV10's least direct gap, at a point near k = (0, 0.73, 0), is weak: its Kane energy 2|p|²/m is 0.23 eV, as a mean over polarisations. That is summed over the 2 transitions within about 0.03 eV of the lowest. The first transition at that point whose mean Kane energy is 1 eV or more lies 2.71 eV higher. But absorption is strong just above that gap, so the transition across the least direct gap doesn't describe the edge.", "The polarisations' onsets lie close together: their spread, from where one reaches 1 per μm to where all do, is 0.04 eV.", "Up to 11 eV, the mean ε₂, smoothed, has peaks of 7.4 at 4.8 eV, 6.3 at 6.8 eV and 5.8 at 8.4 eV."]}, "run_times": {"this_property": ["HSE06 single point with band energies (22 atoms, 36 k-points, bands at 6 k-points): 53 s on 16 vCPUs (AMD EPYC).", "r²SCAN+rVV10 single point with independent-particle optics, 2 runs (22 atoms, 60 k-points): 25 s (1 k-point for the optics, 65 empty bands) and 2.5 min (96 empty bands) on 16 vCPUs (AMD EPYC).", "Together these used 60 vCPU-minutes."]}}